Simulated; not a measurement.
{"formula": "TaO2", "space_group": "Pbca", "property": "electronic permittivity and Born charges", "method": {"name": "HSE06 perturbation theory, with the ions held, on the structure from r²SCAN", "program": "dft", "known_error": "In our tests of HSE06 on 19 crystals without moments, the electronic permittivity was typically 2% from the measured one, and at worst 35% too low."}, "notes": ["HSE06, or a U, can also open a gap in a crystal that is really a metal, and an insulator's response then doesn't apply to it.", "The structure's stability wasn't tested in HSE06.", "The remaining notes are on the crystal's structure and ground state.", "The ground state's two gaps alone don't show whether spin–orbit coupling has inverted the bands."], "caution": "Some of these results are doubtful; see the notes after them.", "structure": {"cell": {"a": 5.293, "b": 9.224, "c": 5.696}, "sites": [["Ta", "8c", 0.0934, 0.1207, 0.111], ["O", "8c", 0.0707, 0.7417, 0.1083], ["O", "8c", 0.2543, 0.5027, 0.3606]], "relaxed_in": "r²SCAN", "starting_structure": "a guess, made by putting other elements into another crystal's structure, and relaxing or resizing it with learned potentials"}, "values": {"electronic_permittivity": null, "refractive_index": null, "principal_refractive_indices": null, "birefringence": null, "reflectance_below_the_gap": null, "electronic_polarisability_Å3_per_formula_unit": null, "electronic_permittivity_tensor": null, "born_charges_e": null}, "ground_state": {"method": "r²SCAN", "program": "dft", "energy_above_hull_meV_per_atom": 50, "magnetic_order": "none"}, "notes_on_the_results": {"notes": ["The numbers that follow are only as calculated, and are too unsure to count as results. The response to a field didn't converge with the k-points of our usual mesh, and no finer one was run.", "Electronic permittivity ε∞, with the ions held: 8.84 along a, 8.84 along b and 9.15 along c, with a mean of 8.95. Well below the gap and above the vibrations, the mean gives a refractive index of 2.991, and the birefringence is 0.053.", "Born charges in e, as means over directions: Ta +5.19 (principal values +2.35, +3.91 and +9.30), O1 −3.28 (principal values −6.63, −2.49 and −0.73), O2 −1.91 (principal values −3.61, −1.33 and −0.78).", "The crystal has no gap in r²SCAN, and a separate run found one of 0.48 eV in HSE06. Band gap in HSE06, with spin–orbit coupling: 0.42 eV, against 0.48 eV without it.", "Where the gap without exact exchange is narrow or closed, as it is here, HSE06's electronic permittivity can be far off.", "The remaining notes are on the crystal's structure and ground state.", "Another structure of this formula, in space group I4_1/a, lies 11 meV per atom below the crystal.", "The ground state's bands, in r²SCAN, touch or overlap only slightly, and that functional can close a real gap."]}, "run_times": {"this_property": ["HSE06 single point (24 atoms, 36 k-points): 26 s on 16 vCPUs (AMD EPYC).", "HSE06 DFPT permittivity and Born charges with their ground state (24 atoms, 36 k-points): 28 min on 32 vCPUs (AMD EPYC).", "Together these used 15 vCPU-hours."]}}